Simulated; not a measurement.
{"formula": "CaIrO3", "space_group": "Pnma", "property": "electric field gradients and quadrupole couplings", "method": {"name": "r²SCAN", "program": "dft", "known_error": "These runs use the DFT code's usual PAW data, as the ground state did."}, "notes": ["The gradients are for atoms at rest. Vzz is the tensor's principal value of largest size. A coupling is the size of eQVzz/h, for the isotope's tabulated quadrupole moment Q (Stone, IAEA, INDC(NDS)-0833, 2021). A site's number counts its element's sites in the structure's order.", "Spin–orbit coupling is left out, which can move the gradients at and beside Ir. In our tests it moved some heavy elements' by next to nothing, and Bi's in Bi₂Se₃ by over half.", "The gradients are those of the magnetic state, whose order, uneven filling of the orbitals or slight distortion can give a site a gradient or an asymmetry that the structure's symmetry forbids. Where it makes a site's atoms differ, the largest is given. An NQR line leaves out the hyperfine field of that order, which would split it.", "The gradient at Ir depends on how its open d shell is filled, which spin–orbit coupling, left out here, can change. In our tests on four salts of Fe with nearly degenerate d orbitals, the splittings were mostly 1.6 to 3 times too large.", "The remaining notes are on the crystal's structure and ground state.", "A real form can lie above another if it is made at high pressure or temperature. DFT can also misrank two forms, as r²SCAN puts rutile above anatase, and hcp Co above bcc.", "Without a U, r²SCAN can turn an insulating oxide or halide with moments into a metal.", "r²SCAN can give a metal moments that are too large, or that the real one lacks, and can choose the wrong order."], "caution": "Some of these results are doubtful; see the notes after them.", "values": {"sites": {"Ca": {"Vzz_1e21_V_per_m2": -2.58, "asymmetry": 0.12, "isotope": "43Ca", "quadrupole_coupling_size_MHz": 2.55, "highest_NQR_line_MHz": 0.545}, "Ir": {"Vzz_1e21_V_per_m2": 12.1, "asymmetry": 0.57, "Vzz_axis": "at 57° to its shortest bond (to O)", "isotope": "191Ir", "quadrupole_coupling_size_MHz": 239, "highest_NQR_line_MHz": 126}, "O1": {"Vzz_1e21_V_per_m2": 11.9, "asymmetry": 0.21, "isotope": "17O", "quadrupole_coupling_size_MHz": 7.35, "highest_NQR_line_MHz": 2.19}, "O2": {"Vzz_1e21_V_per_m2": 12.0, "asymmetry": 0.07, "isotope": "17O", "quadrupole_coupling_size_MHz": 7.44, "highest_NQR_line_MHz": 2.23}}}, "structure": {"cell": {"a": 5.632, "b": 7.657, "c": 5.296}, "sites": [["Ca", "4c", 0.0653, 0.25, 0.4797], ["Ir", "4a", 0, 0, 0], ["O", "4c", 0.4593, 0.25, 0.6083], ["O", "8d", 0.1965, 0.5531, 0.6899]], "relaxed_in": "r²SCAN", "starting_structure": "a calculated one from the Materials Project"}, "ground_state": {"method": "r²SCAN", "program": "dft", "energy_above_hull_meV_per_atom": 39, "magnetic_order": "ferromagnetic"}, "notes_on_the_results": {"notes": ["By Löwdin's projections in the DFT code, Ir's d orbitals hold 7.05 electrons, and dxy + dx²−y² − (dxz + dyz)/2 − dz² is +0.20, with z along the axis of Vzz. These counts move charge from anions to cations, so they compare only between sites with like neighbours, and to about 0.03 electron. A positive imbalance makes Vzz more positive, but uneven p orbitals, which aren't counted, often outweigh it.", "The gradient at Ir is less sure than the known error says.", "At Ca, O1 and O2, a coarser mesh of k-points may change the gradient by up to a quarter, or by 0.04 × 10²¹ V/m² where it is small.", "The remaining notes are on the crystal's structure and ground state.", "The crystal lies 39 meV per atom above another structure of this formula, a measured one (COD 9010357) in space group Cmcm."]}, "run_times": {"this_property": ["r²SCAN single point with electric field gradients (20 atoms, 840 k-points, spin-polarised): 56 s on 16 vCPUs (Intel Xeon).", "r²SCAN single point with electric field gradients on a coarser k-mesh as a check (20 atoms, 392 k-points, spin-polarised): 2.6 min on 4 vCPUs (Intel Xeon).", "r²SCAN single point (20 atoms, 512 k-points, spin-polarised): 44 s on 16 vCPUs (AMD EPYC).", "Together these used 37 vCPU-minutes."]}}